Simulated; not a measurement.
{"material": "amorphous SiO₂/largely crystalline HfO₂ with an oxide layer of 75% Sn and 25% W", "family": "dipole layers between amorphous silica and largely crystalline hafnia", "design": {"dopant": "Sn", "codopant": "W", "share": 25}, "added_cations_1e14_per_cm2": {"Sn": 5.44, "W": 1.81}, "method": "Learned potentials made this structure. NEP89 quenched the two films, and PET-MAD relaxed them, and then, with every mass set to 25 u, melted the middle of the stack at 5000 K, held it at 3200 K for 4.5 ps, cooled it to 1400 K in 9 ps and then to 100 K, and relaxed it. r²SCAN at 500 eV (PAW, Γ point, dipole correction) then relaxed it for up to 12 steps, towards 0.12 eV/Å. Atoms tagged 0 stayed where the potentials put them, and those tagged 2 moved as one body. The undoped stacks' and crystalline oxides' values were calculated beforehand in the DFT code, with the same PAW files. A threshold shift is the vacuum step of a blank, which is the same stack with a layer of HfO₂, less this stack's.", "check_against_measurements": "This method missed its check: for six elements, differences between mean shifts were 0.32 V off, where 0.25 was allowed and predicting no change gives 0.44. That supports a large change's direction, and not its size. The other quantities are unchecked. No measured shift was compared for Sn. No measured shift was compared for W.", "limits": "There is no silicon channel, gate metal or fixed charge, and the layer was put at the interface by hand. The potentials have no explicit long-range electrostatics. PET-MAD's energies favour large dipoles more than r²SCAN's do, so it probably exaggerates differences between layers. The slab's free faces can set its gap. The melt's height is fixed by an assumed volume for each oxide, which the added thickness mostly repeats.", "note": "This is one small glass. Its step scatters from glass to glass by 0.6 to 1.2 V, depending on the layer, so only the mean of many is a prediction. A state's shares are as the DFT code divides it among the atoms, and another division would give other shares.", "zero_of_the_shifts": "The blank only adds HfO₂ to HfO₂, which should shift nothing, yet its vacuum step lies 0.26 ± 0.05 V from that of the stack with no layer, for an unknown cause. So the zero of these shifts is unsure by about that much, and those from the blank were mostly more negative than the measured ones. This layer's mean shift is negative from the blank and positive from the stack with no layer, so the calculation doesn't show which way it moves a threshold.", "threshold_shift_of_all_cells_V": {"mean": -0.111, "standard_error": 0.076, "cells": 116, "mean_from_the_stack_with_no_layer": 0.153}, "r2SCAN": {"vacuum_step_hafnia_less_silica_eV": -0.382, "slab_gap_eV": 1.889, "highest_filled_state_shares": {"Si": 0.0, "O": 0.94, "Hf": 0.06, "Sn": 0.0, "W": 0.0}, "lowest_empty_state_shares": {"Si": 0.02, "O": 0.54, "Hf": 0.02, "Sn": 0.29, "W": 0.14}, "threshold_shift_V": -1.639, "largest_force_left_eV_per_angstrom": 0.207, "dopants": {"Sn": {"effective_coordination_number": 5.01, "oxygen_bond_angstrom": 2.041, "share_of_its_oxygens_on_Si": 0.3, "share_of_its_oxygens_on_Hf": 0.39}, "W": {"effective_coordination_number": 3.96, "oxygen_bond_angstrom": 1.8, "share_of_its_oxygens_on_Si": 0.0, "share_of_its_oxygens_on_Hf": 0.22}}, "Si_O_Si_bridges": 45, "oxygens_on_one_Si": 6, "O_O_bonds": 0}, "structure_from_the_learned_potentials": {"cell_angstrom": [10.5, 10.5, 30.0], "elements": "Si O O Si O O Si O O O O O O O O O O O Si Si O Si O O O O Si Si O O Si O O Si Si O Si O Si Si O O O O Si Si O O O O O O O Si Si O O O Si Si Si O O Si O O O Si O O O Si O Hf Hf O Hf O O O Hf O O Hf O O O O O O Hf Hf Hf O O O O Hf O Hf Hf O O Hf Hf O O Hf O Hf Hf O Hf O Hf O Hf O O O O O Hf O O Hf O O O Hf O O O O O O O O O O O Hf O Hf O O Sn Sn O O O O O O O O W Sn O W O Sn O O O O Sn Sn O O", "tags": "11011001011100100110111101100100010001010000011110010010001101101000101011122212211221222112121122221112122112222112111122112212112121122122111211111111111111111111111111", "positions_angstrom": [[4.773, 0.124, 11.544], [3.474, 6.816, 9.885], [6.627, 9.704, 5.587], [10.165, 0.623, 11.447], [10.155, 6.132, 12.379], [6.718, 4.893, 7.78], [4.509, 2.993, 8.494], [5.885, 2.933, 9.323], [7.6, 8.615, 7.878], [0.832, 0.998, 12.554], [5.886, 9.578, 12.36], [7.36, 9.712, 10.194], [5.556, 5.339, 5.443], [1.045, 4.351, 6.104], [4.261, 9.952, 10.136], [8.348, 3.036, 8.444], [1.243, 9.675, 5.718], [7.422, 4.797, 10.348], [0.708, 5.888, 11.173], [0.204, 8.68, 6.494], [3.869, 7.291, 12.599], [7.162, 10.487, 11.583], [3.489, 0.736, 12.278], [0.875, 7.238, 10.266], [4.457, 6.346, 7.563], [6.042, 1.172, 11.344], [3.613, 6.233, 11.378], [7.862, 9.688, 6.663], [9.864, 2.401, 6.407], [0.226, 4.547, 10.419], [4.021, 10.445, 8.603], [7.293, 3.114, 5.995], [2.915, 6.08, 5.47], [0.718, 3.044, 10.056], [3.371, 5.82, 8.626], [4.822, 3.277, 6.914], [7.117, 3.914, 9.024], [8.639, 0.425, 12.099], [1.555, 5.878, 6.36], [6.507, 5.991, 10.952], [3.652, 4.265, 9.043], [3.831, 10.454, 5.483], [1.917, 5.953, 7.941], [3.85, 1.557, 8.693], [6.113, 4.17, 6.442], [2.26, 1.832, 12.388], [6.451, 7.196, 9.854], [2.44, 9.086, 18.463], [4.514, 8.091, 14.979], [1.891, 1.73, 6.336], [5.171, 9.845, 7.622], [2.037, 2.633, 10.964], [8.015, 0.734, 7.152], [0.844, 2.901, 6.84], [10.288, 7.14, 13.642], [9.223, 9.119, 5.985], [2.683, 10.059, 7.768], [0.941, 3.118, 8.454], [10.482, 8.458, 9.656], [7.55, 8.304, 9.434], [2.395, 0.167, 6.281], [2.214, 5.519, 11.744], [9.125, 8.3, 13.691], [8.362, 2.306, 6.973], [0.07, 9.784, 10.609], [4.749, 7.971, 5.564], [0.517, 7.113, 6.102], [4.431, 6.442, 5.949], [9.021, 7.771, 9.806], [0.293, 8.938, 8.101], [10.108, 1.907, 10.44], [5.069, 9.499, 6.022], [9.519, 8.268, 17.061], [6.087, 2.163, 20.362], [8.989, 0.34, 19.06], [3.662, 9.147, 22.737], [4.78, 7.399, 23.026], [6.145, 0.396, 24.498], [2.311, 0.356, 20.638], [3.661, 5.652, 22.738], [4.778, 0.398, 23.024], [2.623, 7.583, 20.561], [8.046, 6.016, 19.734], [7.443, 9.141, 24.127], [3.662, 2.15, 22.736], [0.058, 3.83, 16.962], [8.913, 5.645, 22.738], [6.189, 2.142, 22.54], [8.588, 0.392, 24.549], [5.776, 6.773, 17.439], [9.28, 7.506, 19.149], [2.195, 9.146, 24.131], [3.471, 3.966, 18.432], [3.338, 3.899, 24.55], [7.07, 6.744, 15.09], [9.796, 2.232, 18.992], [8.587, 3.89, 24.548], [4.777, 3.9, 23.024], [8.592, 7.393, 24.555], [7.44, 2.141, 24.124], [3.602, 0.338, 19.034], [7.012, 6.652, 12.34], [5.118, 3.832, 21.024], [2.192, 2.148, 24.126], [3.752, 7.352, 19.047], [0.896, 3.898, 24.5], [8.914, 9.141, 22.737], [1.29, 9.076, 20.53], [5.439, 7.367, 20.751], [10.032, 7.393, 23.029], [10.028, 3.893, 23.025], [0.943, 9.136, 22.547], [7.443, 5.642, 24.127], [10.178, 0.389, 20.857], [6.271, 9.311, 20.428], [3.344, 7.4, 24.557], [0.92, 2.096, 20.374], [10.081, 6.368, 15.087], [4.589, 2.194, 18.93], [1.57, 0.385, 15.823], [6.191, 9.139, 22.543], [6.15, 7.393, 24.5], [0.914, 9.518, 17.099], [2.177, 3.5, 19.767], [6.146, 3.896, 24.498], [2.192, 5.648, 24.13], [4.938, 0.391, 20.826], [0.939, 2.142, 22.542], [10.211, 5.924, 18.283], [9.222, 4.202, 19.09], [6.19, 5.643, 22.542], [2.575, 5.835, 17.868], [0.94, 5.642, 22.544], [1.74, 1.219, 18.432], [2.643, 3.157, 16.593], [3.338, 0.399, 24.548], [8.912, 2.14, 22.734], [4.863, 9.129, 19.012], [0.901, 7.392, 24.505], [0.897, 0.398, 24.499], [10.124, 3.846, 20.822], [6.232, 5.443, 20.45], [4.906, 4.2, 16.697], [10.028, 0.392, 23.025], [10.471, 9.299, 18.976], [5.174, 5.251, 14.516], [2.7, 7.506, 14.559], [5.643, 7.155, 13.634], [10.216, 7.636, 20.871], [9.866, 0.51, 17.127], [2.687, 2.84, 13.593], [4.63, 5.457, 19.22], [7.833, 8.928, 19.227], [7.648, 4.751, 17.045], [4.524, 0.259, 16.99], [7.192, 1.006, 17.825], [6.182, 0.54, 16.425], [8.417, 8.172, 15.506], [7.009, 9.592, 15.611], [6.218, 5.482, 16.372], [7.438, 0.629, 20.414], [0.851, 1.991, 16.794], [1.578, 7.802, 16.198], [6.056, 1.852, 15.302], [1.204, 7.912, 13.403], [2.322, 5.533, 14.998], [3.581, 3.947, 15.001], [0.901, 5.749, 16.633], [7.326, 3.627, 19.705], [5.012, 5.388, 11.31]]}, "structure_after_r2SCAN": {"cell_angstrom": [10.5, 10.5, 30.0], "elements": "Si O O Si O O Si O O O O O O O O O O O Si Si O Si O O O O Si Si O O Si O O Si Si O Si O Si Si O O O O Si Si O O O O O O O Si Si O O O Si Si Si O O Si O O O Si O O O Si O Hf Hf O Hf O O O Hf O O Hf O O O O O O Hf Hf Hf O O O O Hf O Hf Hf O O Hf Hf O O Hf O Hf Hf O Hf O Hf O Hf O O O O O Hf O O Hf O O O Hf O O O O O O O O O O O Hf O Hf O O Sn Sn O O O O O O O O W Sn O W O Sn O O O O Sn Sn O O", "tags": "11011001011100100110111101100100010001010000011110010010001101101000101011122212211221222112121122221112122112222112111122112212112121122122111211111111111111111111111111", "positions_angstrom": [[4.778, 0.162, 11.538], [3.482, 6.832, 9.86], [6.627, 9.704, 5.587], [10.208, 0.649, 11.442], [10.115, 6.274, 12.313], [6.718, 4.893, 7.78], [4.509, 2.993, 8.494], [5.888, 2.928, 9.316], [7.6, 8.615, 7.878], [0.869, 1.038, 12.544], [5.908, 9.586, 12.349], [7.371, 9.702, 10.184], [5.556, 5.339, 5.443], [1.045, 4.351, 6.104], [4.272, 9.971, 10.142], [8.348, 3.036, 8.444], [1.243, 9.675, 5.718], [7.412, 4.795, 10.351], [0.704, 5.939, 11.17], [0.204, 8.68, 6.494], [3.861, 7.406, 12.476], [7.203, 10.502, 11.551], [3.526, 0.802, 12.288], [0.905, 7.259, 10.221], [4.457, 6.346, 7.563], [6.072, 1.171, 11.339], [3.613, 6.26, 11.356], [7.862, 9.688, 6.663], [9.864, 2.401, 6.407], [0.237, 4.574, 10.433], [4.021, 10.445, 8.603], [7.293, 3.114, 5.995], [2.915, 6.08, 5.47], [0.735, 3.075, 10.062], [3.371, 5.82, 8.626], [4.822, 3.277, 6.914], [7.117, 3.914, 9.024], [8.663, 0.462, 12.078], [1.555, 5.878, 6.36], [6.504, 6.002, 10.953], [3.652, 4.265, 9.043], [3.831, 10.454, 5.483], [1.917, 5.953, 7.941], [3.85, 1.557, 8.693], [6.113, 4.17, 6.442], [2.288, 1.915, 12.404], [6.455, 7.184, 9.818], [2.396, 9.528, 18.247], [4.442, 8.44, 14.77], [1.891, 1.73, 6.336], [5.171, 9.845, 7.622], [2.061, 2.662, 10.946], [8.015, 0.734, 7.152], [0.844, 2.901, 6.84], [10.268, 7.31, 13.569], [9.223, 9.119, 5.985], [2.683, 10.059, 7.768], [0.941, 3.118, 8.454], [10.493, 8.472, 9.656], [7.562, 8.289, 9.429], [2.395, 0.167, 6.281], [2.209, 5.569, 11.74], [9.142, 8.529, 13.568], [8.362, 2.306, 6.973], [0.083, 9.806, 10.598], [4.749, 7.971, 5.564], [0.517, 7.113, 6.102], [4.431, 6.442, 5.949], [9.036, 7.776, 9.804], [0.293, 8.938, 8.101], [10.128, 1.932, 10.439], [5.069, 9.499, 6.022], [9.42, 8.695, 16.78], [5.976, 2.623, 20.195], [8.977, 0.745, 18.853], [3.564, 9.588, 22.552], [4.682, 7.84, 22.841], [6.047, 0.837, 24.313], [2.238, 0.747, 20.507], [3.563, 6.093, 22.552], [4.679, 0.839, 22.838], [2.571, 8.026, 20.366], [7.982, 6.458, 19.583], [7.345, 9.582, 23.942], [3.564, 2.591, 22.55], [0.053, 4.175, 16.818], [8.815, 6.086, 22.553], [6.091, 2.583, 22.355], [8.489, 0.833, 24.364], [5.682, 7.265, 17.355], [9.2, 7.905, 18.945], [2.097, 9.587, 23.946], [3.421, 4.4, 18.369], [3.24, 4.34, 24.365], [7.003, 7.342, 15.023], [9.683, 2.657, 18.798], [8.489, 4.331, 24.362], [4.679, 4.341, 22.838], [8.494, 7.834, 24.37], [7.342, 2.582, 23.939], [3.5, 0.769, 18.934], [7.006, 6.732, 12.298], [5.0, 4.281, 20.827], [2.094, 2.589, 23.941], [3.718, 7.796, 18.859], [0.798, 4.339, 24.314], [8.816, 9.582, 22.552], [1.208, 9.472, 20.353], [5.384, 7.826, 20.55], [9.933, 7.834, 22.844], [9.929, 4.334, 22.839], [0.845, 9.578, 22.361], [7.344, 6.083, 23.942], [10.083, 0.802, 20.628], [6.205, 9.756, 20.224], [3.246, 7.841, 24.372], [0.808, 2.564, 20.206], [10.145, 6.504, 14.96], [4.509, 2.581, 18.754], [1.585, 0.74, 15.69], [6.093, 9.58, 22.357], [6.052, 7.834, 24.315], [0.882, 9.83, 16.877], [2.126, 3.93, 19.702], [6.048, 4.337, 24.313], [2.094, 6.089, 23.944], [4.875, 0.834, 20.672], [0.841, 2.583, 22.357], [10.159, 6.33, 18.098], [9.109, 4.627, 18.886], [6.092, 6.084, 22.356], [2.512, 6.218, 17.746], [0.842, 6.083, 22.359], [1.649, 1.676, 18.347], [2.69, 3.471, 16.537], [3.24, 0.84, 24.363], [8.814, 2.582, 22.549], [4.794, 9.602, 18.841], [0.803, 7.834, 24.32], [0.798, 0.839, 24.314], [10.018, 4.276, 20.623], [6.162, 5.889, 20.291], [4.918, 4.695, 16.699], [9.93, 0.833, 22.839], [10.428, 9.668, 18.746], [5.25, 5.607, 14.463], [2.694, 7.661, 14.417], [5.64, 7.484, 13.487], [10.114, 8.078, 20.675], [9.843, 0.895, 16.917], [2.704, 2.97, 13.556], [4.554, 5.919, 19.089], [7.775, 9.365, 19.006], [7.632, 5.286, 16.943], [4.538, 0.618, 16.782], [7.055, 1.698, 17.258], [5.969, 1.203, 15.988], [8.262, 8.855, 15.277], [6.946, 10.358, 15.106], [6.171, 5.981, 16.287], [7.318, 1.102, 20.001], [0.862, 2.356, 16.633], [1.564, 8.102, 16.024], [5.381, 2.592, 14.976], [1.189, 8.059, 13.258], [2.454, 5.707, 14.924], [3.765, 4.07, 14.944], [0.905, 6.034, 16.483], [7.214, 4.084, 19.522], [5.005, 5.402, 11.296]]}, "run_times": ["melt and quench of 2 cells with the learned potential PET-MAD, 64 runs (170 atoms): 2,104 to 5,144 s each on 4 vCPUs (AMD EPYC, Intel Xeon).", "r²SCAN relaxation, 128 runs (170 atoms): 124 to 938 s each on 16 vCPUs (AMD EPYC, Intel Xeon).", "HSE06 single point, 3 runs (170 atoms): 432 to 1,078 s each on 16 vCPUs (AMD EPYC, Intel Xeon)."]}